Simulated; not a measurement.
{"material": "amorphous SiO₂/largely crystalline HfO₂ with an oxide layer of 50% Mg and 50% Nb, at 10.9×10¹⁴ cations/cm²", "family": "thinner and thicker dipole layers between amorphous silica and largely crystalline hafnia", "design": {"dopant": "Mg", "codopant": "Nb", "share": 50, "cations": 12}, "added_cations_1e14_per_cm2": {"Mg": 5.44, "Nb": 5.44}, "method": "Learned potentials made this structure. NEP89 quenched the two films, and PET-MAD relaxed them, and then, with every mass set to 25 u, melted the middle of the stack at 5000 K, held it at 3200 K for 4.5 ps, cooled it to 1400 K in 9 ps and then to 100 K, and relaxed it. r²SCAN at 500 eV (PAW, Γ point, dipole correction) then relaxed it for up to 12 steps, towards 0.12 eV/Å. Atoms tagged 0 stayed where the potentials put them, and those tagged 2 moved as one body. The undoped stacks' and crystalline oxides' values were calculated beforehand in the DFT code, with the same PAW files. A threshold shift is the vacuum step of a blank, which is the same stack with a layer of HfO₂, less this stack's. The blank's layer has as many cations as this one. What HSE06 adds to the blank is taken from a blank with eight. No cell was tested for whether bonds still join the silica to the hafnia.", "check_against_measurements": "At this dose the method failed its check. With La, Al and Y, mean shifts from the blank were 0.37 V off, where predicting no shift gives 0.29, though the three came out in the measured order. From the stack with no layer, which wasn't the check's zero, they were 0.20 V off. The measured values were interpolated or scaled from other doses, and the other elements and quantities are unchecked at this one. Measured with Mg alone, in other stacks: −0.2 V (Ritzenthaler et al., ICICDT 2015) and −0.5 V (Sato et al., VLSI Symposium 2008), both at unknown doses. No measured shift was compared for Nb.", "limits": "There is no silicon channel, gate metal or fixed charge, and the layer was put at the interface by hand. The potentials have no explicit long-range electrostatics. PET-MAD's energies favour large dipoles more than r²SCAN's do, so it probably exaggerates differences between layers. The slab's free faces can set its gap. The melt's height is fixed by an assumed volume for each oxide, which the added thickness mostly repeats.", "note": "This is one small glass. Its step scatters from glass to glass by 0.6 to 1.2 V, depending on the layer, so only the mean of many is a prediction. A state's shares are as the DFT code divides it among the atoms, and another division would give other shares.", "zero_of_the_shifts": "The blank only adds HfO₂ to HfO₂, which should shift nothing, yet its vacuum step lies 0.41 ± 0.05 V from that of the stack with no layer, for an unknown cause. So the zero of these shifts is unsure by about that much, and those from the blank were mostly more negative than the measured ones. This layer's mean shift is negative from the blank and positive from the stack with no layer, so the calculation doesn't show which way it moves a threshold.", "threshold_shift_of_all_cells_V": {"mean": -0.16, "standard_error": 0.075, "cells": 128, "mean_from_the_stack_with_no_layer": 0.25}, "r2SCAN": {"vacuum_step_hafnia_less_silica_eV": -1.644, "slab_gap_eV": 3.118, "highest_filled_state_shares": {"O": 0.94, "Si": 0.03, "Hf": 0.0, "Nb": 0.01, "Mg": 0.01}, "lowest_empty_state_shares": {"O": 0.3, "Si": 0.01, "Hf": 0.01, "Nb": 0.67, "Mg": 0.0}, "threshold_shift_V": 0.298, "largest_force_left_eV_per_angstrom": 0.097, "dopants": {"Mg": {"effective_coordination_number": 4.05, "oxygen_bond_angstrom": 2.016, "share_of_its_oxygens_on_Si": 0.43, "share_of_its_oxygens_on_Hf": 0.43}, "Nb": {"effective_coordination_number": 4.05, "oxygen_bond_angstrom": 1.888, "share_of_its_oxygens_on_Si": 0.38, "share_of_its_oxygens_on_Hf": 0.29}}, "Si_O_Si_bridges": 39, "oxygens_on_one_Si": 18, "O_O_bonds": 0}, "HSE06_on_that_structure": {"vacuum_step_hafnia_less_silica_eV": -1.737, "slab_gap_eV": 4.294}, "structure_from_the_learned_potentials": {"cell_angstrom": [10.5, 10.5, 30.0], "elements": "O Si Si Si O O O Si O O O O O O O Si O O Si Si O O Si O O Si O O Si O Si O Si O Si O O O Si O O O O O Si Si O O O Si O O O O Si O O Si O O O O O Si O Si O Si Si Si O O O O Hf O O O Hf Hf O Hf O Hf Hf O O Hf O O O O Hf O O O O Hf Hf O O O Hf O O Hf O O O O Hf O Hf Hf O O Hf Hf Hf O O O O O O O O O Hf O O Hf Hf Hf Hf O O O O Hf O O O O O O Nb O Nb O Mg O O Nb Mg O Nb Mg Nb O O O O Mg O O O O Nb Mg O O O O Mg O O", "tags": "000101011001010100111011011100010111100000010000100101010111101011000101121212111112222212121112122222221121222112121211212212111121221211222111111111111111111111111111111111111", "positions_angstrom": [[7.743, 0.365, 5.512], [9.655, 6.299, 8.13], [7.18, 1.645, 6.387], [9.473, 6.378, 11.402], [1.966, 5.513, 5.714], [2.43, 3.407, 9.609], [10.245, 7.582, 7.345], [2.518, 9.738, 10.228], [2.836, 0.835, 10.361], [6.762, 8.245, 5.317], [7.498, 1.3, 7.965], [8.545, 0.791, 11.744], [8.402, 5.485, 7.48], [4.674, 7.451, 17.266], [0.429, 5.288, 8.052], [0.684, 8.819, 12.523], [3.124, 0.401, 6.738], [3.268, 7.054, 7.476], [9.188, 4.082, 13.437], [2.88, 1.378, 15.213], [8.063, 6.674, 12.146], [9.973, 4.476, 5.76], [6.813, 7.648, 12.35], [5.952, 7.607, 11.007], [5.882, 6.712, 7.304], [4.469, 5.867, 13.319], [7.147, 10.033, 10.061], [5.914, 1.036, 11.99], [1.796, 0.036, 7.608], [5.55, 1.588, 6.187], [4.544, 6.226, 8.062], [1.252, 9.533, 11.186], [3.195, 3.532, 8.154], [9.375, 6.439, 9.763], [4.755, 5.967, 17.862], [10.362, 9.793, 13.448], [1.302, 8.795, 16.226], [1.057, 1.199, 8.502], [6.973, 10.341, 8.514], [4.412, 6.795, 5.178], [4.245, 4.676, 7.68], [9.366, 8.758, 5.326], [4.045, 2.17, 8.263], [3.214, 1.68, 13.66], [7.913, 9.271, 5.906], [8.308, 4.665, 6.082], [7.144, 5.593, 5.279], [2.264, 9.379, 8.653], [3.602, 2.636, 16.064], [2.872, 6.86, 5.898], [5.365, 10.351, 8.156], [4.38, 6.318, 9.622], [7.734, 9.245, 7.555], [3.708, 8.775, 10.687], [6.051, 6.814, 5.693], [0.733, 2.235, 11.129], [7.751, 3.126, 6.056], [7.071, 0.046, 11.627], [10.139, 2.72, 13.491], [1.901, 4.306, 14.343], [7.965, 3.473, 12.547], [1.903, 3.441, 7.142], [9.928, 4.949, 12.161], [0.908, 4.65, 6.619], [3.717, 6.5, 12.04], [4.385, 7.342, 10.843], [0.64, 10.018, 6.637], [0.274, 8.526, 6.146], [4.538, 0.976, 7.305], [1.732, 1.936, 9.855], [1.712, 7.989, 5.508], [5.844, 6.921, 13.499], [8.964, 4.644, 14.915], [2.217, 5.84, 23.001], [2.218, 0.58, 19.519], [10.19, 2.345, 22.794], [8.774, 2.247, 18.809], [2.218, 9.341, 23.004], [4.688, 2.376, 20.734], [2.105, 4.103, 19.517], [6.209, 2.428, 19.384], [10.062, 5.928, 20.69], [8.856, 4.194, 20.609], [3.683, 9.339, 24.401], [6.348, 0.596, 23.299], [7.463, 2.348, 23.002], [4.935, 5.846, 22.817], [6.348, 7.594, 23.3], [3.304, 2.323, 19.181], [4.978, 0.593, 24.774], [2.139, 6.183, 16.619], [7.794, 4.096, 24.818], [9.968, 9.279, 20.664], [0.852, 4.042, 21.18], [8.873, 7.508, 20.27], [7.46, 9.346, 23.004], [0.848, 9.106, 19.155], [3.683, 2.339, 24.401], [8.94, 2.345, 24.382], [10.232, 7.595, 24.749], [7.792, 0.598, 24.817], [10.189, 5.844, 22.794], [3.682, 5.84, 24.399], [4.935, 9.345, 22.818], [6.067, 7.592, 21.171], [0.141, 2.139, 17.273], [2.535, 7.589, 24.818], [0.839, 0.545, 21.066], [2.535, 4.09, 24.817], [4.979, 7.591, 24.775], [1.103, 0.59, 23.282], [6.071, 5.8, 18.883], [10.272, 9.518, 17.352], [1.103, 4.09, 23.28], [3.652, 0.536, 20.986], [2.535, 0.589, 24.822], [9.893, 2.373, 20.706], [8.94, 5.844, 24.382], [7.408, 4.081, 19.173], [6.192, 9.392, 18.932], [10.234, 4.091, 24.75], [6.156, 4.25, 21.083], [10.231, 0.594, 24.75], [4.979, 4.093, 24.776], [3.611, 7.627, 20.664], [4.936, 2.346, 22.818], [6.149, 0.52, 21.089], [3.579, 4.148, 20.948], [4.815, 9.265, 20.63], [0.753, 7.619, 21.228], [2.218, 2.338, 23.004], [4.834, 5.927, 20.762], [1.103, 7.591, 23.28], [8.939, 9.344, 24.382], [7.367, 0.673, 19.435], [7.462, 5.845, 23.003], [5.805, 0.973, 17.362], [8.778, 0.651, 20.926], [7.793, 7.594, 24.816], [6.348, 4.095, 23.3], [10.188, 9.344, 22.794], [1.467, 3.758, 17.221], [6.127, 2.336, 14.843], [5.926, 9.137, 15.874], [9.114, 7.829, 17.157], [8.847, 5.24, 18.038], [9.193, 2.496, 11.31], [3.596, 9.675, 18.811], [8.824, 6.046, 16.34], [9.521, 0.652, 16.348], [1.597, 2.761, 13.068], [7.116, 6.404, 16.06], [3.686, 6.347, 14.699], [4.886, 9.782, 17.165], [7.717, 7.997, 18.736], [1.184, 0.59, 17.725], [1.588, 7.369, 15.138], [5.147, 2.402, 13.074], [2.694, 4.533, 15.921], [10.398, 6.734, 15.091], [7.042, 3.626, 17.175], [3.565, 5.658, 18.942], [8.735, 3.04, 9.759], [5.498, 7.296, 15.428], [0.783, 2.453, 19.26], [7.165, 9.201, 12.605], [8.832, 9.778, 18.859], [10.472, 7.503, 11.909], [5.638, 2.712, 16.474], [2.021, 7.498, 19.555], [3.565, 0.083, 15.975], [0.97, 5.814, 19.311], [1.267, 1.618, 15.359], [1.905, 8.175, 13.452], [10.086, 0.862, 14.414], [4.754, 4.326, 13.271], [4.656, 4.745, 16.758]]}, "structure_after_r2SCAN": {"cell_angstrom": [10.5, 10.5, 30.0], "elements": "O Si Si Si O O O Si O O O O O O O Si O O Si Si O O Si O O Si O O Si O Si O Si O Si O O O Si O O O O O Si Si O O O Si O O O O Si O O Si O O O O O Si O Si O Si Si Si O O O O Hf O O O Hf Hf O Hf O Hf Hf O O Hf O O O O Hf O O O O Hf Hf O O O Hf O O Hf O O O O Hf O Hf Hf O O Hf Hf Hf O O O O O O O O O Hf O O Hf Hf Hf Hf O O O O Hf O O O O O O Nb O Nb O Mg O O Nb Mg O Nb Mg Nb O O O O Mg O O O O Nb Mg O O O O Mg O O", "tags": "000101011001010100111011011100010111100000010000100101010111101011000101121212111112222212121112122222221121222112121211212212111121221211222111111111111111111111111111111111111", "positions_angstrom": [[7.743, 0.365, 5.512], [9.655, 6.299, 8.13], [7.18, 1.645, 6.387], [9.646, 6.448, 11.385], [1.966, 5.513, 5.714], [2.45, 3.42, 9.61], [10.245, 7.582, 7.345], [2.64, 9.761, 10.192], [2.955, 0.858, 10.276], [6.762, 8.245, 5.317], [7.498, 1.3, 7.965], [8.714, 0.784, 11.733], [8.402, 5.485, 7.48], [5.01, 7.643, 17.18], [0.429, 5.288, 8.052], [0.855, 8.893, 12.531], [3.124, 0.401, 6.738], [3.268, 7.054, 7.476], [9.448, 4.191, 13.404], [3.191, 1.542, 15.155], [8.219, 6.675, 12.111], [9.973, 4.476, 5.76], [6.987, 7.671, 12.253], [6.106, 7.598, 10.924], [5.882, 6.712, 7.304], [4.681, 5.96, 13.285], [7.212, 10.059, 10.053], [6.103, 1.088, 12.008], [1.796, 0.036, 7.608], [5.55, 1.588, 6.187], [4.544, 6.226, 8.062], [1.415, 9.611, 11.202], [3.195, 3.532, 8.154], [9.456, 6.485, 9.76], [5.13, 6.148, 17.754], [10.586, 9.87, 13.502], [1.591, 8.961, 16.158], [1.057, 1.199, 8.502], [6.973, 10.341, 8.514], [4.412, 6.795, 5.178], [4.245, 4.676, 7.68], [9.366, 8.758, 5.326], [4.045, 2.17, 8.263], [3.483, 1.799, 13.587], [7.913, 9.271, 5.906], [8.308, 4.665, 6.082], [7.144, 5.593, 5.279], [2.264, 9.379, 8.653], [3.946, 2.808, 15.96], [2.872, 6.86, 5.898], [5.365, 10.351, 8.156], [4.42, 6.325, 9.621], [7.734, 9.245, 7.555], [3.867, 8.824, 10.614], [6.051, 6.814, 5.693], [0.871, 2.206, 11.156], [7.751, 3.126, 6.056], [7.228, 0.078, 11.61], [10.387, 2.822, 13.467], [2.172, 4.447, 14.272], [8.208, 3.562, 12.546], [1.903, 3.441, 7.142], [10.178, 5.063, 12.149], [0.908, 4.65, 6.619], [3.887, 6.58, 12.035], [4.523, 7.384, 10.8], [0.64, 10.018, 6.637], [0.274, 8.526, 6.146], [4.538, 0.976, 7.305], [1.795, 1.924, 9.831], [1.712, 7.989, 5.508], [6.046, 6.98, 13.431], [9.25, 4.783, 14.876], [2.596, 6.055, 22.893], [2.575, 0.785, 19.415], [10.57, 2.56, 22.686], [9.105, 2.464, 18.749], [2.597, 9.556, 22.896], [5.04, 2.579, 20.627], [2.47, 4.312, 19.406], [6.537, 2.632, 19.265], [10.438, 6.133, 20.581], [9.228, 4.404, 20.523], [4.063, 9.554, 24.293], [6.727, 0.812, 23.191], [7.843, 2.563, 22.894], [5.315, 6.061, 22.709], [6.727, 7.809, 23.192], [3.664, 2.517, 19.079], [5.358, 0.808, 24.666], [2.421, 6.324, 16.553], [8.173, 4.312, 24.71], [10.327, 9.482, 20.571], [1.23, 4.253, 21.074], [9.246, 7.711, 20.197], [7.84, 9.561, 22.896], [1.176, 9.3, 19.052], [4.063, 2.554, 24.293], [9.32, 2.56, 24.274], [10.612, 7.81, 24.641], [8.172, 0.812, 24.709], [10.568, 6.059, 22.686], [4.062, 6.055, 24.291], [5.315, 9.56, 22.71], [6.44, 7.801, 21.055], [0.507, 2.338, 17.18], [2.915, 7.804, 24.709], [1.207, 0.755, 20.962], [2.915, 4.305, 24.709], [5.358, 7.806, 24.666], [1.483, 0.805, 23.174], [6.445, 6.01, 18.774], [10.576, 9.705, 17.278], [1.483, 4.305, 23.171], [4.008, 0.734, 20.889], [2.914, 0.804, 24.714], [10.258, 2.584, 20.609], [9.32, 6.059, 24.274], [7.779, 4.275, 19.086], [6.537, 9.59, 18.83], [10.613, 4.306, 24.642], [6.532, 4.459, 20.975], [10.61, 0.809, 24.642], [5.358, 4.308, 24.667], [3.978, 7.82, 20.552], [5.316, 2.562, 22.71], [6.512, 0.728, 20.986], [3.947, 4.35, 20.849], [5.171, 9.465, 20.524], [1.133, 7.831, 21.123], [2.598, 2.553, 22.895], [5.205, 6.129, 20.652], [1.482, 7.806, 23.171], [9.319, 9.559, 24.274], [7.725, 0.884, 19.349], [7.842, 6.06, 22.894], [6.144, 1.139, 17.269], [9.138, 0.867, 20.842], [8.173, 7.809, 24.708], [6.727, 4.31, 23.192], [10.568, 9.559, 22.686], [1.864, 3.931, 17.146], [6.455, 2.485, 14.775], [6.188, 9.335, 15.707], [9.382, 8.029, 17.068], [9.192, 5.466, 17.992], [9.365, 2.495, 11.329], [3.929, 9.855, 18.72], [9.103, 6.235, 16.271], [9.827, 0.859, 16.314], [1.849, 2.875, 13.028], [7.393, 6.581, 15.976], [3.946, 6.479, 14.669], [5.23, 9.954, 17.07], [8.049, 8.184, 18.691], [1.504, 0.773, 17.648], [1.832, 7.502, 15.105], [5.384, 2.5, 13.052], [3.051, 4.704, 15.803], [10.629, 6.905, 15.039], [7.414, 3.803, 17.074], [3.955, 5.826, 18.838], [8.918, 3.007, 9.767], [5.789, 7.474, 15.329], [1.139, 2.665, 19.158], [7.325, 9.211, 12.544], [9.162, 9.967, 18.798], [10.572, 7.632, 11.889], [5.994, 2.894, 16.403], [2.382, 7.726, 19.436], [3.858, 0.261, 15.936], [1.354, 6.027, 19.21], [1.579, 1.798, 15.302], [2.114, 8.224, 13.378], [10.359, 0.993, 14.395], [4.937, 4.414, 13.278], [5.023, 4.927, 16.654]]}, "run_times": ["melt and quench of 2 cells with the learned potential PET-MAD, 64 runs (177 atoms): 2,523 to 6,088 s each on 4 vCPUs (AMD EPYC, Intel Xeon).", "r²SCAN relaxation, 128 runs (177 atoms): 108 to 919 s each on 16 vCPUs (AMD EPYC, Intel Xeon).", "HSE06 single point, 4 runs (177 atoms): 481 to 632 s each on 16 vCPUs (AMD EPYC)."]}